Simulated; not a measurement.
{"material": "Pd(111) on CoSi(110) (FeSi structure)", "family": "metal films on ceramics with which they would react", "design": {"metal": "Pd(111)", "substrate": "CoSi(110)"}, "interface": "Pd(111) on CoSi(110) (FeSi structure)", "metal_structure": "fcc", "model": "A clean film on a clean face, at 0 K. It is strained to a common cell with at least six of its atoms to a layer, and never to a smaller one or a multiple of that, even where the two lattices match, so it usually meets the face at many different sites. The work of adhesion is the work to part them, or twice the metal's surface energy if that is less. The contact angle follows from it by the Young–Dupré equation.", "method": "r²SCAN+rVV10 with PAW at 450 eV, in the DFT code. The learned potential PET-MAD searched for the face's reconstruction and the film's placing, and DFT relaxed the lowest that it found, with the ceramic's lower half held and the film's outer layers rigid. There is no dipole correction. Each material's crystal and surface energy, and an insulator's band edges, were calculated once beforehand, and aren't among this design's timed runs.", "check_against_measurements": {"summary": "This method failed its check. On 45 pairs that would react, changes in the work of adhesion were 1.3 J/m² from those of liquid drops, mostly read at second hand, where 0.45 was allowed and predicting none gives 0.94. Under half of the large changes had the right sign. The drops' works were divided by 0.78, for temperature. A real drop lies on the products of its reaction, while this film lies on the unreacted crystal. The angle was not scored, and the height and any barrier are unchecked.", "properties": {}}, "caution": "Some of these results are doubtful; see the notes after them.", "work_of_adhesion_J_per_m2": 3.78, "work_to_part_J_per_m2": 4.13, "work_to_part_before_sides_relax_J_per_m2": 4.47, "work_to_part_by_PET_MAD_J_per_m2": 3.6, "given_back_as_sides_relax_J_per_m2": {"film": 0.21, "ceramic": 0.13}, "contact_angle_degrees": 0, "metal_surface_energy_J_per_m2": 1.89, "ceramic_surface_energy_mean_of_both_faces_J_per_m2": 2.45, "first_layer_above_highest_ceramic_atom_angstrom": 1.44, "first_layer_to_nearest_ceramic_atom": {"Pd–Si": {"least_angstrom": 2.24, "mean_angstrom": 2.35, "film_atoms": 15, "film_atoms_near_the_least": 14, "near_means_within_angstrom": 0.35}, "Pd–Co": {"least_angstrom": 2.48, "mean_angstrom": 2.75, "film_atoms": 15, "film_atoms_near_the_least": 10, "near_means_within_angstrom": 0.35}}, "in_the_top_angstrom_of_a_cell_of_the_bare_face": "2 Si and 1 Co", "area_angstrom2": 108.3, "film_principal_strains": [0.0601, 0.0387], "angle_as_laid_between_film_shortest_in_plane_bond_and_face_shortest_repeat_degrees": 25.2, "k_mesh": [4, 2, 1], "crystals": ["CoSi is indexed in P213, with a = 4.376 Å, as DFT relaxed it. It started from the Crystallography Open Database's entry 1010036, which PET-MAD relaxed first."], "structure_relaxed_by_PET_MAD": {"cell_angstrom": [[-6.188, 4.376, 0.0], [-6.188, -13.127, 0.0], [0.0, 0.0, 27.927]], "elements": ["Si", "Si", "Si", "Si", "Co", "Co", "Co", "Co", "Si", "Si", "Si", "Si", "Co", "Co", "Co", "Co", "Co", "Co", "Co", "Co", "Co", "Co", "Co", "Co", "Si", "Si", "Si", "Si", "Si", "Si", "Si", "Si", "Si", "Si", "Si", "Si", "Co", "Co", "Co", "Co", "Si", "Si", "Si", "Si", "Co", "Co", "Co", "Co", "Co", "Co", "Co", "Co", "Co", "Co", "Co", "Co", "Si", "Si", "Si", "Si", "Si", "Si", "Si", "Si", "Si", "Si", "Si", "Si", "Co", "Co", "Co", "Co", "Si", "Si", "Si", "Si", "Co", "Co", "Co", "Co", "Co", "Co", "Co", "Co", "Co", "Co", "Co", "Co", "Si", "Si", "Si", "Si", "Si", "Si", "Si", "Si", "Pd", "Pd", "Pd", "Pd", "Pd", "Pd", "Pd", "Pd", "Pd", "Pd", "Pd", "Pd", "Pd", "Pd", "Pd", "Pd", "Pd", "Pd", "Pd", "Pd", "Pd", "Pd", "Pd", "Pd", "Pd", "Pd", "Pd", "Pd", "Pd", "Pd", "Pd", "Pd", "Pd", "Pd", "Pd", "Pd", "Pd", "Pd", "Pd", "Pd", "Pd", "Pd", "Pd", "Pd", "Pd", "Pd", "Pd", "Pd", "Pd", "Pd", "Pd", "Pd", "Pd", "Pd", "Pd", "Pd", "Pd", "Pd", "Pd", "Pd"], "positions_angstrom": [[-9.147, -6.095, 5.5], [-2.959, -6.095, 5.5], [-9.147, -10.471, 5.5], [-2.959, -1.719, 5.5], [-8.607, -8.262, 6.094], [-8.607, -3.887, 6.094], [-2.418, 0.489, 6.094], [-2.418, -3.887, 6.094], [-6.723, -7.01, 6.042], [-6.723, -2.634, 6.042], [-6.723, -11.386, 6.042], [-6.723, 1.741, 6.042], [-6.255, -4.866, 6.728], [-6.255, -0.49, 6.728], [-6.255, -9.242, 6.728], [-6.255, 3.885, 6.728], [-10.795, -7.004, 6.892], [-4.607, -7.004, 6.892], [-4.607, 1.748, 6.892], [-4.607, -2.628, 6.892], [-8.393, -6.088, 7.656], [-8.393, -1.712, 7.656], [-8.393, -10.463, 7.656], [-2.205, -1.712, 7.656], [-10.289, -4.767, 7.426], [-4.101, -4.767, 7.426], [-10.289, -9.143, 7.426], [-4.101, -0.392, 7.426], [-7.729, -8.329, 8.167], [-7.729, -3.953, 8.167], [-1.541, 0.422, 8.167], [-7.729, 0.422, 8.167], [-6.16, -6.151, 8.536], [-6.16, -1.776, 8.536], [-6.16, -10.527, 8.536], [-6.16, 2.6, 8.536], [-11.71, -8.279, 9.136], [-5.522, -8.279, 9.136], [-5.522, 0.472, 9.136], [-5.522, -3.904, 9.136], [-9.87, -6.968, 9.112], [-3.682, -6.968, 9.112], [-3.682, 1.784, 9.112], [-3.682, -2.592, 9.112], [-9.282, -4.831, 9.768], [-3.094, -4.831, 9.768], [-9.282, -9.207, 9.768], [-3.094, -0.456, 9.768], [-7.727, -7.025, 10.03], [-7.729, -2.644, 10.023], [-7.726, -11.397, 10.021], [-1.538, -2.639, 10.012], [-5.292, -10.481, 10.668], [-5.305, -6.096, 10.658], [-5.29, 2.66, 10.668], [-5.315, -1.706, 10.656], [-7.153, -4.777, 10.688], [-7.154, -0.391, 10.675], [-7.144, -9.159, 10.692], [-0.955, -0.398, 10.692], [-10.837, -8.342, 11.284], [-4.653, -8.35, 11.265], [-4.657, 0.42, 11.284], [-4.67, -3.972, 11.267], [-9.272, -6.138, 11.653], [-3.108, -6.137, 11.627], [-9.287, -10.524, 11.658], [-3.157, -1.782, 11.578], [-8.611, -8.288, 12.21], [-8.618, -3.895, 12.198], [-2.434, 0.474, 12.158], [-2.456, -3.899, 12.134], [-6.736, -6.954, 12.309], [-6.766, -2.539, 12.285], [-6.725, -11.353, 12.325], [-6.746, 1.816, 12.28], [-6.205, -4.816, 12.86], [-6.226, -0.413, 12.872], [-6.176, -9.211, 12.863], [-6.187, 3.92, 12.906], [-10.782, -7.016, 13.092], [-4.603, -7.027, 13.054], [-4.608, 1.718, 13.124], [-4.648, -2.669, 13.072], [-8.369, -6.084, 13.706], [-8.431, -1.636, 13.672], [-8.36, -10.551, 13.697], [-2.306, -1.734, 13.562], [-10.242, -4.762, 13.871], [-4.153, -4.813, 13.905], [-10.213, -9.121, 13.865], [-4.2, -0.416, 13.914], [-7.676, -8.335, 14.319], [-7.643, -3.813, 14.291], [-1.643, 0.256, 14.302], [-7.763, 0.589, 14.233], [-13.889, -10.408, 15.925], [-16.721, -10.678, 15.702], [-12.583, -7.479, 15.706], [-15.65, -7.848, 15.769], [-12.16, -12.734, 15.64], [-11.785, -4.862, 15.604], [-14.546, -5.319, 16.055], [-11.2, -10.01, 15.719], [-10.293, -2.396, 15.62], [-13.128, -2.434, 15.856], [-9.818, -7.366, 15.602], [-9.108, 0.096, 15.959], [-11.928, -0.004, 15.624], [-8.903, -4.748, 15.937], [-7.287, -2.092, 15.892], [-12.428, -11.011, 18.039], [-15.354, -11.263, 18.059], [-11.214, -8.342, 17.97], [-14.084, -8.592, 17.982], [-16.97, -8.96, 17.99], [-10.109, -5.744, 18.037], [-12.877, -5.986, 18.037], [-15.849, -6.32, 18.086], [-8.802, -3.02, 18.024], [-11.652, -3.36, 17.978], [-14.546, -3.564, 18.04], [-7.457, -0.437, 18.047], [-10.503, -0.794, 18.04], [-13.339, -0.938, 18.05], [-12.007, 1.586, 18.008], [-10.954, -11.622, 20.18], [-13.841, -11.913, 20.18], [-9.716, -8.996, 20.18], [-12.604, -9.288, 20.18], [-15.492, -9.58, 20.18], [-8.478, -6.371, 20.18], [-11.366, -6.662, 20.18], [-14.254, -6.954, 20.18], [-7.241, -3.745, 20.18], [-10.128, -4.037, 20.18], [-13.016, -4.329, 20.18], [-6.003, -1.12, 20.18], [-8.891, -1.412, 20.18], [-11.779, -1.703, 20.18], [-10.541, 0.922, 20.18], [-13.979, -10.26, 22.427], [-16.867, -10.552, 22.427], [-12.741, -7.635, 22.427], [-15.629, -7.926, 22.427], [-12.329, -12.594, 22.427], [-11.504, -5.009, 22.427], [-14.391, -5.301, 22.427], [-11.091, -9.968, 22.427], [-10.266, -2.384, 22.427], [-13.154, -2.676, 22.427], [-9.854, -7.343, 22.427], [-9.028, 0.241, 22.427], [-11.916, -0.05, 22.427], [-8.616, -4.718, 22.427], [-7.378, -2.092, 22.427]]}, "structure_relaxed_by_DFT": {"cell_angstrom": [[-6.188, 4.376, 0.0], [-6.188, -13.127, 0.0], [0.0, 0.0, 27.927]], "elements": ["Si", "Si", "Si", "Si", "Co", "Co", "Co", "Co", "Si", "Si", "Si", "Si", "Co", "Co", "Co", "Co", "Co", "Co", "Co", "Co", "Co", "Co", "Co", "Co", "Si", "Si", "Si", "Si", "Si", "Si", "Si", "Si", "Si", "Si", "Si", "Si", "Co", "Co", "Co", "Co", "Si", "Si", "Si", "Si", "Co", "Co", "Co", "Co", "Co", "Co", "Co", "Co", "Co", "Co", "Co", "Co", "Si", "Si", "Si", "Si", "Si", "Si", "Si", "Si", "Si", "Si", "Si", "Si", "Co", "Co", "Co", "Co", "Si", "Si", "Si", "Si", "Co", "Co", "Co", "Co", "Co", "Co", "Co", "Co", "Co", "Co", "Co", "Co", "Si", "Si", "Si", "Si", "Si", "Si", "Si", "Si", "Pd", "Pd", "Pd", "Pd", "Pd", "Pd", "Pd", "Pd", "Pd", "Pd", "Pd", "Pd", "Pd", "Pd", "Pd", "Pd", "Pd", "Pd", "Pd", "Pd", "Pd", "Pd", "Pd", "Pd", "Pd", "Pd", "Pd", "Pd", "Pd", "Pd", "Pd", "Pd", "Pd", "Pd", "Pd", "Pd", "Pd", "Pd", "Pd", "Pd", "Pd", "Pd", "Pd", "Pd", "Pd", "Pd", "Pd", "Pd", "Pd", "Pd", "Pd", "Pd", "Pd", "Pd", "Pd", "Pd", "Pd", "Pd", "Pd", "Pd"], "positions_angstrom": [[-9.147, -6.095, 5.5], [-2.959, -6.095, 5.5], [-9.147, -10.471, 5.5], [-2.959, -1.719, 5.5], [-8.607, -8.262, 6.094], [-8.607, -3.887, 6.094], [-2.418, 0.489, 6.094], [-2.418, -3.887, 6.094], [-6.723, -7.01, 6.042], [-6.723, -2.634, 6.042], [-6.723, -11.386, 6.042], [-6.723, 1.741, 6.042], [-6.255, -4.866, 6.728], [-6.255, -0.49, 6.728], [-6.255, -9.242, 6.728], [-6.255, 3.885, 6.728], [-10.795, -7.004, 6.892], [-4.607, -7.004, 6.892], [-4.607, 1.748, 6.892], [-4.607, -2.628, 6.892], [-8.393, -6.088, 7.656], [-8.393, -1.712, 7.656], [-8.393, -10.463, 7.656], [-2.205, -1.712, 7.656], [-10.289, -4.767, 7.426], [-4.101, -4.767, 7.426], [-10.289, -9.143, 7.426], [-4.101, -0.392, 7.426], [-7.729, -8.329, 8.167], [-7.729, -3.953, 8.167], [-1.541, 0.422, 8.167], [-7.729, 0.422, 8.167], [-6.16, -6.151, 8.536], [-6.16, -1.776, 8.536], [-6.16, -10.527, 8.536], [-6.16, 2.6, 8.536], [-11.71, -8.279, 9.136], [-5.522, -8.279, 9.136], [-5.522, 0.472, 9.136], [-5.522, -3.904, 9.136], [-9.87, -6.968, 9.112], [-3.682, -6.968, 9.112], [-3.682, 1.784, 9.112], [-3.682, -2.592, 9.112], [-9.282, -4.831, 9.768], [-3.094, -4.831, 9.768], [-9.282, -9.207, 9.768], [-3.094, -0.456, 9.768], [-7.73, -7.018, 10.046], [-7.733, -2.638, 10.036], [-7.73, -11.39, 10.035], [-1.542, -2.634, 10.021], [-5.292, -10.48, 10.67], [-5.302, -6.096, 10.657], [-5.289, 2.658, 10.664], [-5.31, -1.708, 10.651], [-7.157, -4.774, 10.685], [-7.156, -0.391, 10.67], [-7.149, -9.156, 10.692], [-0.959, -0.396, 10.686], [-10.84, -8.341, 11.279], [-4.655, -8.353, 11.264], [-4.66, 0.422, 11.281], [-4.672, -3.971, 11.262], [-9.28, -6.141, 11.645], [-3.108, -6.138, 11.62], [-9.299, -10.529, 11.644], [-3.16, -1.785, 11.567], [-8.626, -8.294, 12.217], [-8.629, -3.896, 12.207], [-2.446, 0.474, 12.161], [-2.468, -3.897, 12.135], [-6.742, -6.959, 12.291], [-6.765, -2.545, 12.266], [-6.729, -11.356, 12.31], [-6.743, 1.804, 12.254], [-6.211, -4.822, 12.86], [-6.233, -0.42, 12.864], [-6.186, -9.217, 12.867], [-6.196, 3.908, 12.884], [-10.785, -7.014, 13.096], [-4.609, -7.02, 13.049], [-4.611, 1.714, 13.134], [-4.648, -2.669, 13.073], [-8.373, -6.072, 13.694], [-8.43, -1.621, 13.661], [-8.375, -10.556, 13.678], [-2.293, -1.73, 13.534], [-10.257, -4.75, 13.862], [-4.161, -4.81, 13.89], [-10.239, -9.134, 13.84], [-4.198, -0.425, 13.889], [-7.707, -8.343, 14.318], [-7.658, -3.81, 14.288], [-1.622, 0.254, 14.295], [-7.771, 0.597, 14.223], [-13.903, -10.428, 15.896], [-16.732, -10.686, 15.676], [-12.577, -7.492, 15.702], [-15.662, -7.849, 15.732], [-12.164, -12.751, 15.616], [-11.816, -4.867, 15.585], [-14.544, -5.364, 16.042], [-11.211, -10.019, 15.708], [-10.291, -2.414, 15.594], [-13.124, -2.446, 15.834], [-9.798, -7.406, 15.566], [-9.113, 0.084, 15.952], [-11.937, -0.017, 15.613], [-8.925, -4.78, 15.919], [-7.283, -2.104, 15.874], [-12.418, -11.012, 18.0], [-15.354, -11.26, 18.018], [-11.205, -8.343, 17.931], [-14.081, -8.579, 17.933], [-16.965, -8.955, 17.946], [-10.113, -5.736, 18.002], [-12.86, -5.982, 18.004], [-15.855, -6.322, 18.053], [-8.797, -3.019, 17.976], [-11.643, -3.356, 17.939], [-14.543, -3.553, 17.988], [-7.445, -0.428, 18.008], [-10.506, -0.792, 18.001], [-13.332, -0.93, 18.004], [-11.997, 1.587, 17.976], [-10.949, -11.613, 20.126], [-13.837, -11.905, 20.126], [-9.711, -8.988, 20.126], [-12.599, -9.279, 20.126], [-15.487, -9.571, 20.126], [-8.474, -6.362, 20.126], [-11.362, -6.654, 20.126], [-14.249, -6.946, 20.126], [-7.236, -3.737, 20.126], [-10.124, -4.028, 20.126], [-13.012, -4.32, 20.126], [-5.998, -1.111, 20.126], [-8.886, -1.403, 20.126], [-11.774, -1.695, 20.126], [-10.536, 0.931, 20.126], [-13.974, -10.252, 22.372], [-16.862, -10.543, 22.372], [-12.737, -7.626, 22.372], [-15.624, -7.918, 22.372], [-12.324, -12.585, 22.372], [-11.499, -5.001, 22.372], [-14.387, -5.292, 22.372], [-11.086, -9.96, 22.372], [-10.261, -2.375, 22.372], [-13.149, -2.667, 22.372], [-9.849, -7.334, 22.372], [-9.024, 0.25, 22.372], [-11.912, -0.042, 22.372], [-8.611, -4.709, 22.372], [-7.374, -2.084, 22.372]]}, "work_of_adhesion_is_capped": "The calculated work to part is larger than the metal's own work of cohesion, so the work of adhesion is the latter. The work to part is the interface's, and a margin of under about 0.1 J/m² doesn't settle which would break first.", "notes_on_the_results": {"known_limit": "The work to part is the strained film's, while the metal's surface energy is the unstrained one. The contact angle, the cap on the work of adhesion and any interface energy therefore mix the two, and may be biased where the strain changes the film's area by over 5%, as it does in this cell. The size of that bias wasn't calculated. ", "warnings": ["By PET-MAD's energies of known phases, these two would react, by 0.18 eV an atom. This is their contact before any new phase has grown."]}, "run_times": ["search of a film's placings with PET-MAD (156 atoms): 107 s on 16 vCPUs (Intel Xeon).", "r²SCAN+rVV10 relaxation of a slab, 5 runs (60 to 156 atoms): 127 to 1,449 s each on 16 vCPUs (Intel Xeon)."]}